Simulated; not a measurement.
{"formula": "BiRhTe", "space_group": "Pmn2_1", "property": "plasma frequency and Fermi velocity", "method": {"name": "r²SCAN", "program": "The DFT code and BoltzTraP2 26.3.1", "known_error": "In our tests on 28 metals, its plasma frequencies missed the measured ones by 13% in the median and were mostly too high, most of all in the magnets Fe and FeSn, at 1.7 and 2.6 times the measured."}, "notes": ["BoltzTraP2 interpolated the bands from 240 irreducible k-points. The sums over the Fermi surface are at 300 K, without spin–orbit coupling. The plasma frequency is Drude's, unscreened. All electrons are taken to have one mean free path λ, which isn't calculated. Correlations that make electrons heavier are left out."], "structure": {"cell": {"a": 4.072, "b": 5.495, "c": 6.571}, "sites": [["Bi", "2a", 0, 0.0242, 0], ["Rh", "2a", 0, 0.2626, 0.3609], ["Te", "2a", 0, 0.4606, 0.727]], "relaxed_in": "r²SCAN", "starting_structure": "a calculated one from the Alexandria database"}, "values": {"plasma_frequency_eV": 2.47, "rms_fermi_velocity_1e5_m_per_s": 5.16, "resistivity_times_mean_free_path_1e-16_ohm_m2": 42.6, "lowest_plasma_frequency_eV": 1.98, "highest_plasma_frequency_eV": 2.84, "resistivity_times_mean_free_path_along_best_axis_1e-16_ohm_m2": 33.0, "resistivity_times_mean_free_path_along_worst_axis_1e-16_ohm_m2": 68.6}, "ground_state": {"method": "r²SCAN", "program": "dft", "energy_above_hull_meV_per_atom": 0, "magnetic_order": "none"}, "notes_on_the_results": {"notes": ["The plasma frequency is 2.84 eV along a, 2.52 along c and 1.98 along b, with a root mean square of 2.47. On their own k-mesh, these sums have 0.22 states per eV and atom at the Fermi level.", "The resistivity times λ is 33.0 × 10⁻¹⁶ Ω m² along a, 39.1 along c and 68.6 along b, with a harmonic mean of 42.6."]}, "run_times": {"this_property": ["r²SCAN single point with band energies (6 atoms, 280 k-points, bands at 96 k-points): 24 s on 4 vCPUs (AMD EPYC).", "r²SCAN single point with band energies, 2 runs (6 atoms, 280 k-points): 11 s (bands at 240 k-points) and 15 s (bands at 320 k-points) on 16 vCPUs (AMD EPYC).", "BoltzTraP2, band interpolation and Boltzmann transport, 2 runs (6 atoms, 4 bands): 3 s (96 irreducible k-points) and 4 s (240 irreducible k-points) on 4 vCPUs (Intel Xeon).", "Together these used 9.0 vCPU-minutes."]}}